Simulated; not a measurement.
{"formula": "CaMg(CO3)2", "space_group": "R-3", "property": "the elastic constants, and the bulk, shear and Young's moduli, in a hybrid", "method": {"name": "small strains in a hybrid, starting from the crystal as relaxed in HSEsol", "program": "dft", "run_in": "HSEsol", "as_run": ["The DFT code strained the relaxed crystal in HSEsol. Its stresses are corrected for a coarse k-mesh by runs of r²SCAN."], "by_quantity": ["bulk modulus: HSEsol, Hill's mean"], "in_general": "The crystal is strained slightly along each independent direction, in the hybrid that relaxed it and its own magnetic order. Each cell's atoms are relaxed on a coarse k-mesh, and r²SCAN's change of stress on a fine one corrects for that, except in a magnetic or correlated insulator, or where a strain nearly closes r²SCAN's gap. The moduli are Hill's means at 0 K. The DFT code relaxes the crystal and each strained cell's atoms, and gives the stresses. Our own scripts combine them and fit the constants."}, "notes": ["The DFT code strained the relaxed crystal in HSEsol. Its stresses are corrected for a coarse k-mesh by runs of r²SCAN."], "values": {"bulk_modulus_in_GPa": 101, "shear_modulus_in_GPa": 49, "Young's_modulus_in_GPa": 126}, "structure": {"cell": {"a": 4.777, "c": 15.843}, "sites": [["Ca", "3a", 0, 0, 0], ["Mg", "3b", 0, 0, 0.5], ["C", "6c", 0, 0, 0.2427], ["O", "18f", 0.033, 0.2819, 0.2437]], "relaxed_in": "HSEsol", "starting_structure": "a measured one from the Crystallography Open Database"}, "notes_on_the_results": {"notes": ["Elastic constants in GPa (atoms relaxed under strains of about 1%, x along a and y in the plane of a and b): C₁₁ = 217, C₁₂ = 74.0, C₁₃ = 63.5, C₃₃ = 117, C₄₄ = 43.6, C₁₄ = 21.4, C₁₅ = −13.5.", "A polycrystal, by Hill's mean: bulk modulus 101 GPa, shear modulus 48.8 GPa, Young's modulus 126 GPa, Poisson's ratio 0.29.", "Held at the hybrid's lattice and not its own, and with its atoms relaxed, r²SCAN gives a bulk modulus of 109 GPa and a shear modulus of 49.4 GPa."]}, "run_times": {"this_calculation": ["r²SCAN relaxation in a fixed cell for the elastic constants, 5 runs (10 atoms, 196 k-points): from 8 s (6 steps) to 23 s (5 steps) on 16 vCPUs (AMD EPYC), summing to 90 s.", "HSEsol relaxation in a fixed cell for the elastic constants, 4 runs (10 atoms, 32 k-points): from 35 s (4 steps) to 63 s (5 steps) on 16 vCPUs, summing to 3.2 min.", "r²SCAN single point for the elastic constants, 8 runs (10 atoms): from 2 s (32 k-points) to 7 s (196 k-points) on 4 vCPUs (AMD EPYC), summing to 34 s.", "Together these used 77 vCPU-minutes."]}}